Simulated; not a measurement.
{"formula": "Pd7In5", "space_group": "C2/m", "property": "relaxed structure and formation energy", "method": {"name": "r²SCAN", "program": "dft", "known_error": "On alloys and other crystals with few anions or none in our tests, it missed measured formation enthalpies by 0.05 eV per atom and volumes by 1.5% on average. Its competing phases and elements may have used any of our builds. Put on one zero, their energies agreed within 0.13 meV per atom in nine of ten, but about one magnetic run in fifty ended in another state."}, "notes": ["A learned potential took the relaxation's first steps, and DFT finished it. No distortion of lower symmetry was looked for, except any that an order of spins or orbitals brings, so the crystal may be unstable against one.", "The hull is built from a list of measured and predicted phases of these elements, in the same method. Most of those were relaxed by a learned potential and then loosely by DFT, which in a few left the potential's cell as it was.", "In our tests the cohesive energies of 22 transition metals missed by 0.4 eV per atom on average, and a compound carries its elements' errors in proportion.", "The states at the Fermi level are averaged over about 0.1 eV.", "A label such as Pd1 counts that element's sites, in the structure's order.", "The formation energy is relative to fcc Pd (ferromagnetic in r²SCAN, unlike the real metal; the moments lower that metal by about 10 meV per Pd atom) and tetragonal In.", "Our list of phases has no other structure of this formula, so none was compared."], "structure": {"cell": {"a": 7.626, "b": 4.602, "c": 12.342, "beta": 100.32}, "sites": [["Pd", "2a", 0, 0, 0], ["Pd", "4i", 0.1803, 0, 0.5832], ["Pd", "4i", 0.253, 0, 0.8351], ["Pd", "4i", 0.4548, 0, 0.2861], ["In", "2d", 0, 0.5, 0.5], ["In", "4i", 0.1153, 0, 0.2939], ["In", "4i", 0.3599, 0, 0.0716]], "relaxed_in": "r²SCAN", "before_relaxation": {"source": "a calculated one from the Alexandria database", "space_group": "C2/m", "cell": {"a": 7.66, "b": 4.658, "c": 12.518, "beta": 100.23}, "sites": [["Pd", "2a", 0, 0, 0], ["Pd", "4i", 0.1785, 0, 0.5843], ["Pd", "4i", 0.2505, 0, 0.8349], ["Pd", "4i", 0.4572, 0, 0.2867], ["In", "2d", 0, 0.5, 0.5], ["In", "4i", 0.1159, 0, 0.2918], ["In", "4i", 0.3613, 0, 0.0725]]}}, "values": {"formation_energy_eV_per_atom": -0.489, "energy_above_hull_meV_per_atom": 98, "cohesive_energy_eV_per_atom": 3.88, "band_gap_eV": 0.0, "states_at_fermi_level_per_eV_per_atom": 0.35, "unenhanced_sommerfeld_coefficient_mJ_per_K2_per_mol_of_atoms": 0.82, "density_g_per_cm3": 10.28, "volume_Å3_per_atom": 17.75, "magnetic_order": "none", "dimensions_of_bonding": 3, "is_polar": false, "nearest_neighbours_Å": {"Pd–In": 2.6}, "neighbours": {"Pd1": "6 In (2 at 2.73 and 4 at 2.75 Å) and 6 Pd (2 at 3.04 and 4 at 3.41 Å)", "Pd2": "7 In (6 at 2.78 to 3.03 and 1 at 3.52 Å) and 7 Pd at 2.96 to 3.38 Å", "Pd3": "7 In at 2.78 to 3.07 Å and 7 Pd at 2.90 to 3.41 Å", "Pd4": "5 In (3 at 2.60, 1 at 2.61 and 1 at 2.62 Å) and 6 Pd at 2.90 to 3.09 Å", "In1": "8 Pd (2 at 2.60, 4 at 2.78 and 2 at 2.81 Å) [cube]", "In2": "11 Pd (3 at 2.60 to 2.61, 6 at 2.93 to 3.07 and 2 at 3.52 to 3.58 Å) and 4 In (1 at 3.52, 1 at 3.58 and 2 at 3.65 Å)", "In3": "8 Pd at 2.62 to 2.97 Å and 3 In (1 at 3.01 and 2 at 3.19 Å)"}, "lowest_mixture_of_other_formulas": [{"formula": "Pd13In9", "space_group": "P-3m1", "share_of_atoms": 0.96, "formation_energy_eV_per_atom": -0.588, "structure_is_by_analogy": true}, {"formula": "Pd2In3", "space_group": "P-3m1", "share_of_atoms": 0.04, "formation_energy_eV_per_atom": -0.556, "structure_is_from": "the Materials Project"}], "energy_above_that_mixture_meV_per_atom": 98}, "notes_on_the_results": {"notes": ["No lower state came from starting with parallel spins."]}, "run_times": {"relaxation_and_ground_state": ["The learned potential PET-MAD, first guess at the structure, which DFT may not use (12 atoms): 11 s on 4 vCPUs (Intel Xeon).", "r²SCAN single point, 2 runs (12 atoms): 25 s (42 k-points, spin-polarised) and 31 s (192 k-points, light settings) on 4 vCPUs (Intel Xeon).", "r²SCAN single point, 3 runs (12 atoms): from 15 s to 19 s (both of those: 192 k-points, spin-polarised, light settings) on 16 vCPUs (Intel Xeon), summing to 53 s.", "r²SCAN relaxation (12 atoms, 192 k-points, 7 steps): 45 s on 16 vCPUs (Intel Xeon).", "r²SCAN single point with band energies (12 atoms, 200 k-points, bands at 338 k-points): 33 s on 16 vCPUs (Intel Xeon).", "Together these used 39 vCPU-minutes."]}}